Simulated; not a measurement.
{"formula": "Li2YSbO", "space_group": "P4/mmm", "property": "band gap", "method": {"name": "HSE06, without phonons or spin–orbit coupling, but for the values that name the coupling", "program": "dft", "known_error": "In our tests HSE06 closed several narrow gaps, of up to 0.3 eV, and an optical one of 0.75 eV. A zero can also be false where the real crystal has a lower symmetry."}, "notes": ["The calculation keeps the crystal's symmetry, so it could miss a gap that needs orbitals or charges to order, or atoms to pair."], "caution": "The crystal's structure or ground state is in some doubt; see the notes after the results.", "structure": {"cell": {"a": 4.347, "c": 4.531}, "sites": [["Li", "2e", 0, 0.5, 0.5], ["Y", "1a", 0, 0, 0], ["Sb", "1c", 0.5, 0.5, 0], ["O", "1b", 0, 0, 0.5]], "relaxed_in": "r²SCAN", "starting_structure": "a calculated one from the Alexandria database"}, "values": {"band_gap_eV": 0.0, "band_gap_with_spin_orbit_eV": 0.0}, "ground_state": {"method": "r²SCAN", "program": "dft", "energy_above_hull_meV_per_atom": 75, "band_gap_eV": 0.0, "band_gap_with_spin_orbit_eV": 0.0, "magnetic_order": "none"}, "notes_on_the_results": {"notes": ["The valence and conduction bands overlap, by at least 0.22 eV.", "When HSE06 is made self-consistent with spin–orbit coupling, any gap is still under 0.05 eV.", "The remaining notes are on the crystal's structure and ground state.", "The ground state's bands, in r²SCAN, touch or overlap only slightly, and that functional can close a real gap."]}, "run_times": {"this_property": ["HSE06 single point with band energies (5 atoms, 216 k-points, bands at 2 k-points): 10 s on 16 vCPUs (Intel Xeon).", "HSE06+SOC single point with band energies (5 atoms, 216 k-points, bands at 1 k-point): 89 s on 16 vCPUs (Intel Xeon).", "Together these used 26 vCPU-minutes."]}}